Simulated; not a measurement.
{"formula": "Mg2ZrO4", "space_group": "C2/m", "property": "phonon spectrum", "method": {"name": "harmonic phonons by finite displacements in r²SCAN", "program": "The DFT code for the forces and phonopy 4.13 for the interpolation, with our own scripts for the force constants and sums", "known_error": "In our tests of r²SCAN on insulators without moments, the highest optical frequency at Γ, without any longitudinal shift, was typically 1.3% from the measured one (91 crystals) and the entropy at 298 K 1.2% (62), with nine in ten within about 6 and 4%, but one soft polar mode was 30% too low."}, "notes": ["The force constants are from frozen waves at 14 distinct wavevectors, on a superlattice that is at least 12 Å across.", "The LO–TO splitting is from Born charges and ε∞ found by perturbation theory with r²SCAN.", "The optical frequencies at Γ are without the shift of the longitudinal modes.", "The sums over the modes are given whether or not the crystal survives to each temperature, and leave out anharmonicity and thermal expansion.", "An instability between the calculated wavevectors could be missed, as could a weak one to a uniform strain.", "The Debye temperature is that of a Debye spectrum with the same mean frequency, and can lie far from the usual one, which rests on the sound waves.", "The dispersion's lines are in the reciprocal axes of the conventional cell, and run from Γ up to the wave that doubles the primitive cell. A point with * is interpolated, which is least sure for the lowest branches, and can make a real mode imaginary. At ζ = 0 the longitudinal modes have their shift for that direction.", "Wavevectors q are in the reciprocal axes of the conventional cell.", "The remaining notes are on the crystal's structure and ground state.", "The gap in r²SCAN is typically 20 to 30% too narrow, by our tests."], "structure": {"cell": {"a": 10.951, "b": 3.334, "c": 5.15, "beta": 106.15}, "sites": [["Mg", "4i", 0.3546, 0, 0.4812], ["Zr", "2a", 0, 0, 0], ["O", "4i", 0.1634, 0, 0.3231], ["O", "4i", 0.4485, 0, 0.2081]], "relaxed_in": "r²SCAN", "starting_structure": "a calculated one from the Alexandria database"}, "values": {"has_imaginary_modes": false, "highest_frequency_cm-1": 754, "optical_frequencies_at_gamma_cm-1": [155, 163, 214, 280, 280, 331, 332, 366, 385, 407, 463, 472, 495, 519, 546, 548, 631, 722], "highest_longitudinal_frequency_at_gamma_cm-1": 750, "frequencies_at_zone_boundary_cm-1": {"q = (1, 0, 1/2)": [69, 70, 153, 159, 195, 237, 272, 274, 289, 304, 362, 404, 421, 422, 496, 520, 530, 549, 612, 685, 746], "q = (1, 0, 0)": [81, 89, 142, 176, 218, 232, 279, 301, 339, 340, 348, 359, 406, 409, 490, 524, 544, 566, 634, 708, 734], "q = (0, 0, 1/2)": [97, 120, 155, 173, 194, 220, 250, 253, 304, 314, 355, 396, 422, 489, 513, 525, 544, 570, 577, 711, 754], "q = (1/2, 1/2, 1/2)": [99, 152, 178, 216, 220, 245, 275, 317, 342, 390, 407, 423, 452, 470, 474, 489, 560, 581, 587, 621, 672], "q = (1/2, 1/2, 0)": [112, 168, 208, 222, 231, 267, 300, 312, 328, 357, 357, 414, 437, 463, 486, 494, 557, 592, 615, 629, 673]}, "dispersion_cm-1": {"(ζ, 0, 0)": {"ζ = 0": [0, 0, 0, 155, 163, 240, 280, 298, 331, 332, 385, 385, 407, 465, 472, 519, 542, 548, 631, 722, 734], "ζ = 1/4*": [33, 34, 59, 157, 169, 242, 274, 298, 334, 336, 378, 384, 406, 452, 479, 520, 547, 548, 631, 720, 734], "ζ = 1/2": [60, 63, 106, 162, 187, 250, 258, 301, 337, 342, 365, 374, 406, 433, 485, 522, 547, 557, 631, 715, 734], "ζ = 3/4*": [76, 83, 133, 170, 208, 241, 266, 304, 334, 347, 353, 363, 406, 416, 489, 524, 545, 564, 633, 710, 734], "ζ = 1": [81, 89, 142, 176, 218, 232, 279, 301, 339, 340, 348, 359, 406, 409, 490, 524, 544, 566, 634, 708, 734]}, "(0, ζ, 0)": {"ζ = 0": [0, 0, 0, 163, 203, 214, 280, 280, 331, 366, 385, 407, 463, 468, 472, 495, 546, 548, 631, 702, 722], "ζ = 1/4*": [88, 119, 173, 193, 200, 246, 276, 326, 338, 365, 375, 382, 439, 459, 482, 494, 548, 567, 627, 668, 701], "ζ = 1/2": [111, 171, 201, 208, 240, 276, 303, 312, 329, 331, 384, 410, 439, 453, 492, 493, 562, 591, 610, 629, 675], "ζ = 3/4*": [98, 142, 187, 232, 240, 290, 292, 317, 324, 325, 350, 387, 406, 451, 469, 516, 539, 560, 631, 683, 713], "ζ = 1": [81, 89, 142, 176, 218, 232, 279, 301, 339, 340, 348, 359, 406, 409, 490, 524, 544, 566, 634, 708, 734]}, "(0, 0, ζ)": {"ζ = 0": [0, 0, 0, 155, 163, 254, 280, 283, 331, 332, 385, 407, 422, 472, 475, 508, 519, 548, 631, 722, 745], "ζ = 1/8*": [35, 36, 68, 156, 163, 252, 271, 276, 333, 335, 379, 408, 418, 470, 486, 513, 520, 548, 627, 719, 747], "ζ = 1/4*": [66, 70, 133, 158, 165, 233, 257, 267, 328, 334, 366, 410, 413, 476, 500, 522, 527, 546, 616, 715, 750], "ζ = 3/8*": [89, 101, 163, 166, 187, 208, 253, 259, 318, 319, 357, 401, 419, 485, 510, 524, 545, 548, 597, 712, 753], "ζ = 1/2": [97, 120, 155, 173, 194, 220, 250, 253, 304, 314, 355, 396, 422, 489, 513, 525, 544, 570, 577, 711, 754]}}, "density_of_states": {"bin_width_cm-1": 40, "percent_of_modes": [0, 1, 5, 4, 7, 7, 8, 5, 10, 8, 7, 6, 7, 7, 5, 5, 2, 4, 2]}, "mean_frequency_cm-1": 384, "mean_frequency_by_element_cm-1": {"Mg": 353, "Zr": 216, "O": 441}, "debye_temperature_of_the_mean_frequency_K": 736, "widest_gap_cm-1": 0, "zero_point_energy_meV_per_atom": 71.4, "vibrational_free_energy_meV_per_atom": {"50 K": 71, "100 K": 70, "200 K": 64, "298 K": 50, "600 K": -26, "1000 K": -183}, "vibrational_entropy_J_per_K_mol_atoms": {"50 K": 0.6, "100 K": 3.1, "200 K": 9.9, "298 K": 16.5, "600 K": 31.2, "1000 K": 43.3}, "isochoric_heat_capacity_J_per_K_mol_atoms": {"50 K": 1.7, "100 K": 6.0, "200 K": 14.1, "298 K": 18.5, "600 K": 23.0, "1000 K": 24.2}, "isochoric_specific_heat_at_298_K_J_per_g_K": 0.636, "mean_on_site_force_constant_N_per_m": {"Mg": 206, "Zr": 347, "O": 210}, "rms_displacement_along_one_axis_at_298_K_Å": {"Mg": 0.074, "Zr": 0.066, "O": 0.078}, "rms_displacement_along_one_axis_at_0_K_Å": {"Mg": 0.049, "Zr": 0.034, "O": 0.055}, "rms_displacement_by_axis_at_298_K_Å": {"Mg": {"a": 0.071, "b": 0.071, "c": 0.076}, "Zr": {"a": 0.077, "b": 0.061, "c": 0.067}, "O": {"a": 0.081, "b": 0.073, "c": 0.079}}}, "ground_state": {"method": "r²SCAN", "program": "dft", "energy_above_hull_meV_per_atom": 97, "magnetic_order": "none"}, "notes_on_the_results": {"notes": ["The zone's boundary is listed only where a wave doubles the cell. The softest mode there has 55% of its kinetic energy on Zr, 24% on O and 22% on Mg. Zr moves furthest.", "The spectrum has no gap wider than 6 cm⁻¹."]}, "run_times": {"this_property": ["r²SCAN single point, 65 runs: from 8 s (7 atoms, 128 k-points) to 30 s (14 atoms, 64 k-points) on 4 vCPUs (AMD EPYC), summing to 18 min.", "r²SCAN single point, 70 runs (28 atoms, 32 k-points): 7 to 21 s each on 16 vCPUs (AMD EPYC), summing to 15 min.", "r²SCAN DFPT permittivity and Born charges with their ground state (7 atoms, 120 k-points, further k-points of its own for the field's response): 9 s on 16 vCPUs (AMD EPYC).", "phonopy, phonon spectrum and thermal properties from given force constants (7 atoms): 5 s on 4 vCPUs (AMD EPYC).", "phonopy, phonon density of states from given force constants (7 atoms): 3 s on 4 vCPUs (AMD EPYC).", "phonopy, phonon dispersion from given force constants (7 atoms): 2 s on 4 vCPUs (AMD EPYC).", "Together these used 5.3 vCPU-hours."]}}